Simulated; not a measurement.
{"formula": "K2FeO3", "space_group": "C2/c", "property": "effective masses", "method": {"name": "r²SCAN+U without spin–orbit coupling or phonons, as the bare bands' conductivity masses, averaged over each edge's carriers at 300 K", "program": "The DFT code and BoltzTraP2 26.3.1"}, "notes": ["A carrier's mass is the harmonic mean over directions.", "The distance to the next band is the least at one k-point, among the states within 0.1 eV of the edge.", "The moments are held in their order, which a real crystal may have lost at 300 K. Another order, even of nearly the same energy, can halve or double a heavy mass.", "Values are capped at 50 mₑ. A heavier mass is only rough, and the interpolation's noise can make it far too light.", "These masses can depend strongly on the U, and with the same U two codes differed by a quarter in one of our tests. Real carriers in such a crystal may hop as small polarons, which are left out.", "Coordinates of k are in the reciprocal axes of the conventional cell.", "The remaining notes are on the crystal's structure and ground state.", "In our tests on oxides, the gap in r²SCAN with a U missed measured ones by 0.5 eV on average, and was about as often too wide as too narrow.", "r²SCAN+U can choose the wrong magnetic order, or give one to a crystal that really has none."], "caution": "Some of these results are doubtful; see the notes after them.", "structure": {"cell": {"a": 9.822, "b": 7.094, "c": 5.26, "beta": 91.3}, "sites": [["K", "8f", 0.1584, 0.1456, 0.2296], ["Fe", "4e", 0, 0.5808, 0.25], ["O", "4e", 0, 0.8331, 0.25], ["O", "8f", 0.1234, 0.4611, 0.4966]], "relaxed_in": "r²SCAN+U (U = 2.5 eV on Fe)", "starting_structure": "a calculated one from the Alexandria database"}, "values": {"electron_mass_mₑ": 3.7, "electron_masses_by_direction_mₑ": {"along c": 1.3, "normal to the bc plane": "over 50", "along b": "over 50"}, "electron_density_of_states_mass_mₑ": 11, "effective_density_of_conduction_states_at_300_K_per_cm3": 9e+20, "conduction_bottom_at": "zone-boundary point k = (0.5, 0.5, −0.5)", "distance_to_the_next_conduction_band_of_its_spin_eV": 1.51, "hole_mass_mₑ": 4.2, "hole_masses_by_direction_mₑ": {"along c": 2.0, "along b": 4.5, "along a": "over 50"}, "hole_density_of_states_mass_mₑ": 8.1, "effective_density_of_valence_states_at_300_K_per_cm3": 5.8e+20, "valence_top_at": "zone-boundary point k = (0.5, 0.5, −0.5)", "distance_to_the_next_valence_band_of_its_spin_eV": 0.4}, "ground_state": {"method": "r²SCAN+U", "program": "dft", "energy_above_hull_meV_per_atom": 13, "magnetic_order": "antiferromagnetic"}, "notes_on_the_results": {"notes": ["Electrons, whose edge lies at the zone-boundary point k = (0.5, 0.5, −0.5): 1.26 mₑ along c, 85 normal to the bc plane and 89 along b, with a harmonic mean of 3.67. Their density-of-states mass, with all bands and valleys, is 10.9 mₑ. At the edge's own wavevector, the next band of its spin lies 1.65 eV higher. Among the states within 0.1 eV of the edge, that vertical distance falls to about 1.51 eV.", "Holes, whose edge lies at the zone-boundary point k = (0.5, 0.5, −0.5): 2.02 mₑ along c, 4.51 along b and 490 along a, with a harmonic mean of 4.18. Their density-of-states mass, with all bands and valleys, is 8.08 mₑ. At the edge's own wavevector, the next band of its spin lies 0.53 eV lower. Among the states within 0.1 eV of the edge, that vertical distance falls to about 0.40 eV.", "The gap of these bands, 1.08 eV, is well under HSE06's, 2.25, but HSE06 can overstate the gaps of such compounds, so either may be the nearer."], "on_the_method": {"known_error": "We have no test on magnets or on bands as narrow as its electrons' and holes', whose masses depend strongly on the functional and the U, and whose real carriers often hop as small polarons."}}, "run_times": {"this_property": ["r²SCAN+U single point with band energies, 5 runs (12 atoms, 216 k-points, spin-polarised): from 45 s (bands at 320 k-points) to 1.7 min (bands at 281 k-points) on 16 vCPUs (Intel Xeon), summing to 5.4 min.", "BoltzTraP2, band interpolation and Boltzmann transport (12 atoms, 6 bands, 615 irreducible k-points): 7 s on 4 vCPUs (AMD EPYC).", "Together these used 87 vCPU-minutes."]}}